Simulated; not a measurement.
{"formula": "K3YF6", "space_group": "P2_1/c", "property": "the optical frequencies, with the atoms that move in each", "method": {"name": "lattice dynamics at Γ, starting from the crystal as relaxed in PBE0", "program": "our DFT code", "run_in": "PBE0", "as_run": ["Our DFT code calculated the vibrations at Γ by perturbation theory in PBE0, for the relaxed crystal. The force constants come from a coarser k-mesh than usual, and are corrected by the change that r²SCAN shows between the two."], "in_general": "The harmonic frequencies at the zone centre of the primitive cell are calculated in the ground state's own method and magnetic order, for a metal or an insulator. They leave out the longitudinal shift, anharmonicity and the rest of the zone, so they can't show that a crystal is stable. Against 15 or more crystals' measurements, r²SCAN's and HSE06's highest frequency was typically 2 or 3% off, more if soft. Our DFT code gives the force constants, or VASP the forces on displaced atoms, from which our own scripts take them. The scripts impose the crystal's symmetry and the acoustic sum rule, and find the modes."}, "notes": ["Our DFT code calculated the vibrations at Γ by perturbation theory in PBE0, for the relaxed crystal. The force constants come from a coarser k-mesh than usual, and are corrected by the change that r²SCAN shows between the two."], "structure": {"cell": {"a": 6.347, "b": 6.589, "c": 10.999, "beta": 124.34}, "sites": [["K", "2a", 0, 0, 0], ["K", "4e", 0.2248, 0.0511, 0.7427], ["Y", "2d", 0.5, 0, 0.5], ["F", "4e", 0.1736, 0.1784, 0.4503], ["F", "4e", 0.2529, 0.7338, 0.4236], ["F", "4e", 0.3962, 0.0633, 0.2784]], "relaxed_in": "PBE0", "starting_structure": "a calculated one from the Materials Project"}, "values": {"lowest_optical_vibration_at_Γ_in_cm⁻¹": 36, "highest_vibration_at_Γ_without_the_longitudinal_shift_in_cm⁻¹": 460}, "notes_on_the_results": {"notes": ["Optical vibrations at Γ in cm⁻¹, each with the element that has the largest share of its kinetic energy: 36 (60% F), 38 (54% F), 41 (63% F), 54 (81% F), 65 (81% F), 76 (68% K), 78 (38% K), 82 (42% K), 91 (70% K), 94 (69% F), 98 (73% K), 99 (91% K), 100 (74% F), 101 (70% F), 103 (47% K), 108 (63% K), 109 (79% K), 125 (74% F), 125 (45% K), 126 (78% K), 137 (49% K), 138 (72% K), 138 (77% K), 140 (72% K), 147 (57% F), 147 (50% F), 151 (53% F), 154 (50% F), 157 (42% K), 162 (59% K), 166 (50% F), 170 (46% F), 184 (70% F), 190 (70% F), 190 (94% F), 196 (66% F), 208 (100% F), 214 (56% F), 215 (87% F), 216 (100% F), 219 (97% F), 224 (65% F), 225 (55% F), 239 (99% F), 239 (78% F), 355 (100% F), 364 (100% F), 365 (100% F), 367 (74% F), 371 (73% F), 374 (73% F), 389 (71% F), 390 (99% F), 394 (73% F), 407 (68% F), 458 (100% F), 460 (100% F). In a polar crystal these are the transverse frequencies.", "Each element's frequency in cm⁻¹, if one of its atoms moved in every primitive cell, all in step, with the other atoms held, as a root mean square over sites and directions: K 128, Y 233 and F 250. The root mean square of all the frequencies at Γ, with the three acoustic ones as zero, is 219 cm⁻¹."]}, "run_times": {"this_calculation": ["Our DFT code, PBE0 DFPT Γ-point phonons with their ground state (20 atoms, 12 k-points): 27 min on 16 vCPUs (AMD EPYC).", "Our DFT code, r²SCAN DFPT Γ-point phonons with their ground state, 2 runs (20 atoms): 15 s (12 k-points) and 27 s (24 k-points) on 16 vCPUs (AMD EPYC).", "Together these used 7.3 vCPU-hours."]}}